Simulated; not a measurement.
{"series": "Loss of PMe3 from Cu(PMe3)Z as a neutral molecule, in the gas", "what_changes": "the ligand Z, which stays", "about": "These values are gathered from the members' own records, and the series may have further members that aren't given here. A pair of members is compared in the methods that have both. The methods disagree on it if two put it in opposite orders, each by more than any stated margin, and it's otherwise too close to tell if one is within that margin. Signs are counted likewise. A percentage is null where the mean size is within the margin. Agreement between methods doesn't show that they're right.", "quantities": [{"quantity": "the reaction's enthalpy at 298 K, in kJ/mol", "methods_and_checks": ["Single points, in Gaussian bases, on PBE0-D3(BJ) structures, with shared vibrational and spin–orbit terms. CCSD(T) is in a triple-zeta basis, with MP2's correction to quadruple zeta. A member may never have been made. The check that follows covers only the members that are marked as within it. On 25 measured binding enthalpies of neutral ligands (mostly CO on transition metals, and amines and ethers on group 13), ωB97M-V is off by a mean of 13 kJ/mol (12%), and misses the marks that were set beforehand."], "members": [{"member": "CuCp(PMe3) (Z = Cp)", "note": "It's within the check. ωB97M-V's reaction energy is 26 kJ/mol below CCSD(T)'s 240 (both electronic), so the main value is unsure.", "ωB97M-V": 205.5, "PBE0-D3(BJ)": 221.7, "r²SCAN-D4": 255.0, "ωB97M(2)": 243.3, "CCSD(T)": 231.6}, {"member": "CuCl(PMe3) (Z = Cl)", "note": "It's within the check. ωB97M-V's reaction energy is 26 kJ/mol below CCSD(T)'s 241 (both electronic), so the main value is unsure.", "ωB97M-V": 208.4, "PBE0-D3(BJ)": 222.8, "r²SCAN-D4": 250.0, "ωB97M(2)": 241.2, "CCSD(T)": 234.2}, {"member": "Cu(acac)(PMe3) (Z = acac, acetylacetonato)", "note": "It's within the check.", "ωB97M-V": 165.5, "PBE0-D3(BJ)": 177.7, "r²SCAN-D4": 200.1, "ωB97M(2)": 187.1, "CCSD(T)": 174.0}, {"member": "Cu(hfac)(PMe3) (Z = hfac, hexafluoroacetylacetonato)", "note": "It's within the check.", "ωB97M-V": 185.9, "PBE0-D3(BJ)": 198.2, "r²SCAN-D4": 220.9, "ωB97M(2)": 207.9, "CCSD(T)": 194.2}, {"member": "Cu(nacnac)(PMe3) (Z = nacnac, N,N'-dimethyl-2,4-pentanediiminato)", "note": "It's within the check.", "ωB97M-V": 135.2, "PBE0-D3(BJ)": 144.7, "r²SCAN-D4": 160.9, "ωB97M(2)": 153.4, "CCSD(T)": 136.4}], "agreement": {"margin": 4.0, "all methods": {"on_each_member's_sign": {"agree": 5, "disagree": 0}, "on_each_pair's_order": {"agree": 9, "disagree": 0, "too_close_to_tell": 1}}, "PBE0-D3(BJ) against ωB97M-V": {"on_each_member's_sign": {"agree": 5, "disagree": 0}, "on_each_pair's_order": {"agree": 9, "disagree": 0, "too_close_to_tell": 1}, "mean_difference": 12.9, "mean_absolute_difference_as_percent_of_the_mean_size": 7.2, "mean_absolute_difference_in_changes_between_members_as_percent_of_their_mean_size": 8.4}, "r²SCAN-D4 against ωB97M-V": {"on_each_member's_sign": {"agree": 5, "disagree": 0}, "on_each_pair's_order": {"agree": 9, "disagree": 0, "too_close_to_tell": 1}, "mean_difference": 37.3, "mean_absolute_difference_as_percent_of_the_mean_size": 20.7, "mean_absolute_difference_in_changes_between_members_as_percent_of_their_mean_size": 29.3}, "ωB97M(2) against ωB97M-V": {"on_each_member's_sign": {"agree": 5, "disagree": 0}, "on_each_pair's_order": {"agree": 9, "disagree": 0, "too_close_to_tell": 1}, "mean_difference": 26.5, "mean_absolute_difference_as_percent_of_the_mean_size": 14.7, "mean_absolute_difference_in_changes_between_members_as_percent_of_their_mean_size": 27.0}, "CCSD(T) against ωB97M-V": {"on_each_member's_sign": {"agree": 5, "disagree": 0}, "on_each_pair's_order": {"agree": 9, "disagree": 0, "too_close_to_tell": 1}, "mean_difference": 14.0, "mean_absolute_difference_as_percent_of_the_mean_size": 7.8, "mean_absolute_difference_in_changes_between_members_as_percent_of_their_mean_size": 36.1}}}, {"quantity": "the length of the bond that breaks, in Å", "methods_and_checks": ["Relaxed in PBE0-D3(BJ), in the DFT code. On 33 measured gas-phase bond lengths, PBE0-D3(BJ) is off by a mean of 0.009 Å (0.5%), and passes the marks that were set beforehand."], "members": [{"member": "CuCp(PMe3) (Z = Cp)", "PBE0-D3(BJ)": 2.111}, {"member": "CuCl(PMe3) (Z = Cl)", "PBE0-D3(BJ)": 2.143}, {"member": "Cu(acac)(PMe3) (Z = acac, acetylacetonato)", "PBE0-D3(BJ)": 2.122}, {"member": "Cu(hfac)(PMe3) (Z = hfac, hexafluoroacetylacetonato)", "PBE0-D3(BJ)": 2.133}, {"member": "Cu(nacnac)(PMe3) (Z = nacnac, N,N'-dimethyl-2,4-pentanediiminato)", "PBE0-D3(BJ)": 2.135}]}]}